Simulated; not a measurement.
{"material": "HfC on diamond(110)", "family": "contacts to diamond", "design": {"semiconductor": "diamond", "face": "(110)", "contact": "HfC", "termination": null}, "name": "HfC on diamond(110)", "semiconductor": "diamond", "semiconductor_face": "(110)", "contact": "HfC", "contact_structure": "rock salt", "contact_space_group": "Fm-3m", "spin": "none, so any magnetic order is left out", "terminating_element": null, "segregated_element": null, "method": "Periodic cells of alternating semiconductor and contact, each with two interfaces and its own orientation of the contact, which takes the strain. The learned potential PET-MAD chose each cell's endings and arrangement. Our DFT code then relaxed all but the semiconductor's middle in r²SCAN (PAW, 480 eV). A barrier joins r²SCAN's Fermi level to the bulk's HSE06 band edges through the electrostatic potential in that middle, with spin–orbit coupling in the valence edge. It and the interface energy are means of the cell's two interfaces. The interface energy is against the bulk semiconductor and the strained contact, whose strain energy is the learned potential's, at the chemical potentials given, which are in the middle of any range that is left free, and against the pure element for any added atoms. That with no reservoir has each cell at the potentials that favour it least, of those that the two crystals allow. A relaxation has settled once its forces are under 0.12 eV/Å and the next step promises under 0.03 eV, or once they are under 0.35 eV/Å and two steps have gained under 0.03 eV.", "check_against_measurements": {"summary": "This method failed its comparison with measurements on such contacts. Against published hole barriers of 38 contacts on bare or terminated diamond, it was 0.62 eV off (root mean square), and 0.31 eV too high on average. The difference between two contacts or terminations was 0.66 eV off, which ties with the 0.67 eV of predicting none. Compounds and interface energies are unchecked. That comparison came before terminated faces were made to keep their order, and a rerun of most of those cases was no better. The calculated gap is 5.30 eV, against a measured 5.47 (as quoted by Baumann and Nemanich, Journal of Applied Physics 83, 2072, 1998). So these values are this method's, and aren't known to be a real contact's.", "properties": {}}, "notes": ["with one cell, the barrier is that of the arrangement found, and another search could give a different one", "every interface is clean and at 0 K; the search lets the outer 3 to 4 Å of each crystal mix, which for a reactive metal can take up most or all of the contact, as that may be only 11 Å thick", "the search is short and can miss the lowest arrangement, and the barriers have no image lowering or band bending", "the k-mesh is shifted to leave out the zone's centre, so states at a band's very edge aren't sampled; a negative barrier means that the Fermi level lies in the band, and its size is rough", "VASP supplied the band edges' small steps from the k-mesh to the true extrema, and the spin–orbit shift"], "electron_barrier_eV": 4.2, "hole_barrier_eV": 1.1, "hse06_band_gap_eV": 5.3, "interface_energy_J_per_m2": 5.63, "interface_energy_with_no_reservoir_J_per_m2": 5.63, "values_are": "means over the cells", "cells_without_a_result": 0, "barrier_standard_error_eV": 0.14, "barrier_standard_error_is": "from the 0.14 eV by which such a contact's cells usually scatter", "chemical_potentials_against_the_elements_eV": {"C": 0.0, "Hf": -2.28}, "cells": [{"contact_face": "(100)", "contact_strains_percent": [2.9, -2.9], "area_angstrom2": 53.8, "formula": "C193Hf30", "electron_barrier_eV": 4.2, "hole_barrier_eV": 1.1, "interface_energy_J_per_m2": 5.63, "rough_electron_barriers_at_the_semiconductors_upper_and_lower_faces_from_the_field_in_its_middle_eV": [4.1, 4.29], "k_mesh": [4, 4, 1], "largest_force_eV_per_angstrom": 0.272, "relaxation_settled": true, "thickest_mixed_layer_angstrom": 0.0, "contact_atoms": 55, "contact_atoms_over_3.6_angstrom_from_the_semiconductors": 40, "structure_from_the_learned_potential": {"lattice_angstrom": [[0.0, 7.121, 0.0], [-7.553, 0.0, 0.0], [-1.026, -1.053, 31.566]], "species": ["Hf", "Hf", "C", "C", "Hf", "C", "C", "C", "Hf", "Hf", "Hf", "Hf", "Hf", "Hf", "Hf", "C", "C", "C", "C", "C", "C", "C", "C", "C", "C", "C", "C", "C", "C", "C", "C", "C", "C", "C", "C", "C", "C", "C", "C", "C", "C", "C", "C", "C", "C", "C", "C", "C", "C", "C", "C", "C", "C", "C", "C", "C", "C", "C", "C", "C", "C", "C", "C", "C", "C", "C", "C", "C", "C", "C", "C", "C", "C", "C", "C", "C", "C", "C", "C", "C", "C", "C", "C", "C", "C", "C", "C", "C", "C", "C", "C", "C", "C", "C", "C", "C", "C", "C", "C", "C", "C", "C", "C", "C", "C", "C", "C", "C", "C", "C", "C", "C", "C", "C", "C", "C", "C", "C", "C", "C", "C", "C", "C", "C", "C", "C", "C", "C", "C", "C", "C", "C", "C", "C", "C", "C", "C", "C", "C", "C", "C", "C", "C", "C", "C", "C", "C", "C", "C", "C", "C", "C", "C", "C", "C", "C", "C", "C", "C", "C", "C", "C", "C", "C", "C", "C", "C", "C", "C", "C", "C", "C", "C", "C", "C", "C", "C", "C", "C", "C", "C", "C", "C", "C", "C", "C", "C", "Hf", "Hf", "Hf", "Hf", "Hf", "C", "Hf", "Hf", "C", "C", "C", "Hf", "Hf", "C", "C", "Hf", "C", "C", "C", "C", "C", "Hf", "Hf", "Hf", "Hf", "Hf", "C", "C", "C", "C", "C", "Hf", "Hf", "Hf", "Hf", "Hf"], "cartesian_positions_angstrom": [[-1.886, 2.22, -12.378], [-4.921, 0.799, -12.377], [-2.65, 0.072, -12.277], [-1.123, 4.366, -12.278], [-6.404, 3.641, -12.375], [-7.158, 1.528, -12.219], [-4.168, 2.909, -12.222], [-5.662, 5.779, -12.213], [-3.439, 5.053, -12.274], [-0.332, 6.507, -12.268], [-2.576, 0.068, -10.059], [-1.194, 4.368, -10.056], [-3.961, 2.826, -9.972], [-7.363, 1.614, -9.973], [-5.66, 5.777, -9.892], [-3.486, 5.065, -9.812], [-0.282, 6.496, -9.805], [-0.034, 7.099, -8.254], [-3.749, 4.471, -8.257], [-5.056, 3.592, -8.209], [-3.748, 0.878, -8.199], [-6.317, 4.414, -8.198], [-5.012, 0.032, -8.2], [-6.275, 0.849, -8.21], [-0.026, 3.564, -8.198], [-1.285, 0.863, -8.165], [-2.498, 3.582, -8.163], [-2.503, 0.044, -7.993], [-1.274, 4.396, -7.991], [-5.032, 2.672, -6.952], [-7.549, 6.206, -6.942], [-6.286, 1.771, -6.957], [-3.772, 5.355, -6.944], [-3.778, 1.793, -6.937], [-2.522, 2.654, -6.944], [-1.253, 1.787, -6.943], [-6.295, 5.337, -6.937], [-5.028, 6.223, -6.94], [-7.546, 2.642, -6.939], [-1.255, 5.347, -6.874], [-2.515, 6.216, -6.876], [-7.545, 0.003, -5.684], [-3.772, 4.433, -5.686], [-5.04, 3.558, -5.676], [-6.301, 4.445, -5.666], [-3.778, 0.887, -5.662], [-2.507, 3.548, -5.665], [-5.034, 7.116, -5.666], [-6.289, 0.892, -5.676], [-1.255, 0.89, -5.665], [0.001, 3.546, -5.664], [-2.518, -0.005, -5.63], [-1.251, 4.45, -5.628], [-7.552, 2.664, -4.399], [-6.286, 5.336, -4.407], [-7.545, 6.227, -4.41], [-3.779, 1.778, -4.405], [-5.035, 2.671, -4.407], [-3.775, 5.332, -4.414], [-5.029, 6.226, -4.403], [-1.256, 1.776, -4.406], [-6.292, 1.778, -4.409], [-2.519, 2.666, -4.4], [-2.52, 6.229, -4.386], [-1.256, 5.34, -4.387], [0.0, 0.0, -3.147], [-1.259, 4.451, -3.147], [0.0, 3.561, -3.147], [-1.259, 0.89, -3.147], [-5.036, 0.0, -3.147], [-6.294, 4.451, -3.147], [-5.036, 3.561, -3.147], [-6.294, 0.89, -3.147], [-2.518, 0.0, -3.147], [-3.777, 4.451, -3.147], [-2.518, 3.561, -3.147], [-3.777, 0.89, -3.147], [-6.294, 1.78, -1.888], [0.0, 6.231, -1.888], [-6.294, 5.341, -1.888], [0.0, 2.67, -1.888], [-3.777, 1.78, -1.888], [-5.036, 6.231, -1.888], [-3.777, 5.341, -1.888], [-5.036, 2.67, -1.888], [-1.259, 1.78, -1.888], [-2.518, 6.231, -1.888], [-1.259, 5.341, -1.888], [-2.518, 2.67, -1.888], [-5.036, 3.561, -0.629], [-6.294, 0.89, -0.629], [-5.036, 0.0, -0.629], [-6.294, 4.451, -0.629], [-2.518, 3.561, -0.629], [-3.777, 0.89, -0.629], [-2.518, 0.0, -0.629], [-3.777, 4.451, -0.629], [0.0, 3.561, -0.629], [-1.259, 0.89, -0.629], [0.0, 0.0, -0.629], [-1.259, 4.451, -0.629], [-3.777, 5.341, 0.629], [-5.036, 2.67, 0.629], [-3.777, 1.78, 0.629], [-5.036, 6.231, 0.629], [-1.259, 5.341, 0.629], [-2.518, 2.67, 0.629], [-1.259, 1.78, 0.629], [-2.518, 6.231, 0.629], [-6.294, 5.341, 0.629], [-7.553, 2.67, 0.629], [-6.294, 1.78, 0.629], [-7.553, 6.231, 0.629], [-2.518, 0.0, 1.888], [-3.777, 4.451, 1.888], [-2.518, 3.561, 1.888], [-3.777, 0.89, 1.888], [0.0, 0.0, 1.888], [-1.259, 4.451, 1.888], [0.0, 3.561, 1.888], [-1.259, 0.89, 1.888], [-5.036, 0.0, 1.888], [-6.294, 4.451, 1.888], [-5.036, 3.561, 1.888], [-6.294, 0.89, 1.888], [-1.259, 1.78, 3.147], [-2.518, 6.231, 3.147], [-1.259, 5.341, 3.147], [-2.518, 2.67, 3.147], [-6.294, 1.78, 3.147], [-7.553, 6.231, 3.147], [-6.294, 5.341, 3.147], [-7.553, 2.67, 3.147], [-3.777, 1.78, 3.147], [-5.036, 6.231, 3.147], [-3.777, 5.341, 3.147], [-5.036, 2.67, 3.147], [-0.004, 3.567, 4.387], [-5.034, 3.563, 4.401], [-2.52, 0.006, 4.398], [-1.26, 0.896, 4.406], [-1.264, 4.462, 4.398], [-5.034, 0.002, 4.403], [-2.52, 3.563, 4.409], [-3.778, 4.456, 4.407], [-7.551, 7.128, 4.4], [-3.778, 0.897, 4.412], [-6.292, 4.455, 4.411], [-6.29, 0.893, 4.404], [-7.547, 2.682, 5.634], [-1.263, 5.349, 5.642], [-5.045, 2.674, 5.663], [-1.252, 1.781, 5.665], [-7.552, 6.243, 5.657], [-2.52, 6.243, 5.663], [-3.775, 5.352, 5.663], [-5.031, 6.242, 5.671], [-6.298, 1.777, 5.669], [-3.782, 1.79, 5.671], [-6.289, 5.355, 5.681], [-2.517, 2.667, 5.684], [-1.27, 4.434, 6.885], [-7.547, 3.587, 6.885], [-6.282, 4.431, 6.935], [-5.034, 3.562, 6.936], [-2.538, 3.595, 6.937], [-3.788, 4.462, 6.934], [-7.547, 0.024, 6.942], [-2.537, 0.022, 6.943], [-3.781, 0.904, 6.948], [-6.287, 0.877, 6.948], [-1.273, 0.87, 6.945], [-5.036, 0.004, 6.953], [-1.26, 5.397, 8.004], [0.002, 2.619, 8.004], [-1.235, 1.861, 8.081], [-0.026, 6.168, 8.097], [-3.784, 1.81, 8.201], [-3.772, 5.373, 8.204], [-5.031, 6.209, 8.207], [-5.038, 2.649, 8.205], [-2.515, 6.216, 8.204], [-6.298, 1.802, 8.218], [-2.488, 2.69, 8.251], [-6.33, 5.33, 8.252], [-2.246, 3.278, 9.823], [-6.596, 4.74, 9.828], [-4.422, 4.034, 9.921], [-6.138, 6.98, 10.006], [-2.712, 1.05, 10.015], [-1.313, 5.463, 10.108], [-7.527, 2.573, 10.115], [-0.652, 0.463, 10.211], [-2.207, 3.3, 12.344], [-6.645, 4.737, 12.348], [-4.423, 4.015, 12.263], [-5.901, 6.884, 12.294], [-2.951, 1.148, 12.293], [-5.161, 1.88, 12.45], [-3.689, 6.154, 12.45], [-1.418, 5.414, 12.356], [-7.428, 2.62, 12.358], [-0.645, 0.455, 12.451], [-3.671, 6.146, 14.645], [-2.166, 3.297, 14.633], [-0.647, 0.453, 14.681], [-6.682, 4.732, 14.64], [-5.177, 1.88, 14.648], [-7.453, 2.607, 14.667], [-5.941, 6.861, 14.681], [-4.424, 4.016, 14.681], [-2.906, 1.171, 14.678], [-1.397, 5.425, 14.67], [-4.427, 4.009, 17.0], [-2.914, 1.164, 16.98], [-1.397, 5.439, 17.009], [-7.442, 2.592, 16.998], [-5.935, 6.86, 16.994], [-0.654, 0.449, 16.971], [-6.691, 4.727, 16.964], [-5.174, 1.884, 16.967], [-3.658, 6.137, 16.973], [-2.163, 3.318, 16.97]]}, "structure_relaxed_in_r2scan": {"lattice_angstrom": [[0.0, 7.121, 0.0], [-7.553, 0.0, 0.0], [-1.014, -1.061, 31.599]], "species": ["Hf", "Hf", "C", "C", "Hf", "C", "C", "C", "Hf", "Hf", "Hf", "Hf", "Hf", "Hf", "Hf", "C", "C", "C", "C", "C", "C", "C", "C", "C", "C", "C", "C", "C", "C", "C", "C", "C", "C", "C", "C", "C", "C", "C", "C", "C", "C", "C", "C", "C", "C", "C", "C", "C", "C", "C", "C", "C", "C", "C", "C", "C", "C", "C", "C", "C", "C", "C", "C", "C", "C", "C", "C", "C", "C", "C", "C", "C", "C", "C", "C", "C", "C", "C", "C", "C", "C", "C", "C", "C", "C", "C", "C", "C", "C", "C", "C", "C", "C", "C", "C", "C", "C", "C", "C", "C", "C", "C", "C", "C", "C", "C", "C", "C", "C", "C", "C", "C", "C", "C", "C", "C", "C", "C", "C", "C", "C", "C", "C", "C", "C", "C", "C", "C", "C", "C", "C", "C", "C", "C", "C", "C", "C", "C", "C", "C", "C", "C", "C", "C", "C", "C", "C", "C", "C", "C", "C", "C", "C", "C", "C", "C", "C", "C", "C", "C", "C", "C", "C", "C", "C", "C", "C", "C", "C", "C", "C", "C", "C", "C", "C", "C", "C", "C", "C", "C", "C", "C", "C", "C", "C", "C", "C", "Hf", "Hf", "Hf", "Hf", "Hf", "C", "Hf", "Hf", "C", "C", "C", "Hf", "Hf", "C", "C", "Hf", "C", "C", "C", "C", "C", "Hf", "Hf", "Hf", "Hf", "Hf", "C", "C", "C", "C", "C", "Hf", "Hf", "Hf", "Hf", "Hf"], "cartesian_positions_angstrom": [[-1.889, 2.226, -12.424], [-4.916, 0.804, -12.394], [-2.661, 0.086, -12.281], [-1.118, 4.359, -12.276], [-6.415, 3.645, -12.395], [-7.172, 1.538, -12.22], [-4.158, 2.913, -12.225], [-5.665, 5.786, -12.235], [-3.453, 5.051, -12.29], [-0.325, 6.522, -12.29], [-2.61, 0.02, -10.082], [-1.167, 4.438, -10.08], [-3.914, 2.805, -9.931], [-7.422, 1.652, -9.926], [-5.667, 5.795, -9.884], [-3.474, 5.061, -9.801], [-0.307, 6.514, -9.802], [-0.03, 7.127, -8.236], [-3.746, 4.442, -8.235], [-5.07, 3.591, -8.184], [-3.753, 0.884, -8.177], [-6.32, 4.418, -8.194], [-5.006, 0.032, -8.19], [-6.257, 0.858, -8.186], [-0.023, 3.566, -8.18], [-1.271, 0.867, -8.14], [-2.504, 3.583, -8.14], [-2.506, 0.069, -7.984], [-1.27, 4.38, -7.984], [-5.037, 2.674, -6.944], [-7.549, 6.218, -6.941], [-6.291, 1.781, -6.948], [-3.779, 5.354, -6.942], [-3.776, 1.804, -6.94], [-2.519, 2.66, -6.927], [-1.255, 1.794, -6.929], [-6.298, 5.348, -6.95], [-5.029, 6.228, -6.946], [-7.552, 2.65, -6.937], [-1.259, 5.361, -6.896], [-2.518, 6.213, -6.894], [-7.546, 0.012, -5.684], [-3.778, 4.443, -5.684], [-5.041, 3.566, -5.672], [-6.298, 4.454, -5.672], [-3.781, 0.894, -5.67], [-2.512, 3.563, -5.662], [-5.033, 7.122, -5.669], [-6.287, 0.894, -5.673], [-1.259, 0.892, -5.664], [0.005, 3.558, -5.665], [-2.523, 0.006, -5.637], [-1.25, 4.451, -5.637], [-7.55, 2.666, -4.406], [-6.296, 5.344, -4.41], [-7.552, 6.235, -4.414], [-3.779, 1.781, -4.407], [-5.035, 2.673, -4.411], [-3.776, 5.339, -4.412], [-5.034, 6.228, -4.41], [-1.259, 1.781, -4.406], [-6.29, 1.782, -4.408], [-2.521, 2.67, -4.406], [-2.519, 6.23, -4.397], [-1.256, 5.344, -4.395], [0.0, 0.0, -3.147], [-1.259, 4.451, -3.147], [0.0, 3.561, -3.147], [-1.259, 0.89, -3.147], [-5.036, 0.0, -3.147], [-6.294, 4.451, -3.147], [-5.036, 3.561, -3.147], [-6.294, 0.89, -3.147], [-2.518, 0.0, -3.147], [-3.777, 4.451, -3.147], [-2.518, 3.561, -3.147], [-3.777, 0.89, -3.147], [-6.294, 1.78, -1.888], [0.0, 6.231, -1.888], [-6.294, 5.341, -1.888], [0.0, 2.67, -1.888], [-3.777, 1.78, -1.888], [-5.036, 6.231, -1.888], [-3.777, 5.341, -1.888], [-5.036, 2.67, -1.888], [-1.259, 1.78, -1.888], [-2.518, 6.231, -1.888], [-1.259, 5.341, -1.888], [-2.518, 2.67, -1.888], [-5.036, 3.561, -0.629], [-6.294, 0.89, -0.629], [-5.036, 0.0, -0.629], [-6.294, 4.451, -0.629], [-2.518, 3.561, -0.629], [-3.777, 0.89, -0.629], [-2.518, 0.0, -0.629], [-3.777, 4.451, -0.629], [0.0, 3.561, -0.629], [-1.259, 0.89, -0.629], [0.0, 0.0, -0.629], [-1.259, 4.451, -0.629], [-3.777, 5.341, 0.629], [-5.036, 2.67, 0.629], [-3.777, 1.78, 0.629], [-5.036, 6.231, 0.629], [-1.259, 5.341, 0.629], [-2.518, 2.67, 0.629], [-1.259, 1.78, 0.629], [-2.518, 6.231, 0.629], [-6.294, 5.341, 0.629], [-7.553, 2.67, 0.629], [-6.294, 1.78, 0.629], [-7.553, 6.231, 0.629], [-2.518, 0.0, 1.888], [-3.777, 4.451, 1.888], [-2.518, 3.561, 1.888], [-3.777, 0.89, 1.888], [0.0, 0.0, 1.888], [-1.259, 4.451, 1.888], [0.0, 3.561, 1.888], [-1.259, 0.89, 1.888], [-5.036, 0.0, 1.888], [-6.294, 4.451, 1.888], [-5.036, 3.561, 1.888], [-6.294, 0.89, 1.888], [-1.259, 1.78, 3.147], [-2.518, 6.231, 3.147], [-1.259, 5.341, 3.147], [-2.518, 2.67, 3.147], [-6.294, 1.78, 3.147], [-7.553, 6.231, 3.147], [-6.294, 5.341, 3.147], [-7.553, 2.67, 3.147], [-3.777, 1.78, 3.147], [-5.036, 6.231, 3.147], [-3.777, 5.341, 3.147], [-5.036, 2.67, 3.147], [-0.001, 3.559, 4.403], [-5.037, 3.559, 4.411], [-2.521, 0.0, 4.407], [-1.26, 0.886, 4.405], [-1.261, 4.449, 4.4], [-5.036, -0.007, 4.411], [-2.518, 3.557, 4.414], [-3.776, 4.446, 4.406], [-7.552, 7.12, 4.408], [-3.781, 0.886, 4.404], [-6.295, 4.448, 4.409], [-6.291, 0.885, 4.404], [-7.549, 2.662, 5.648], [-1.265, 5.343, 5.648], [-5.039, 2.669, 5.671], [-1.263, 1.782, 5.659], [-7.555, 6.226, 5.662], [-2.522, 6.233, 5.67], [-3.774, 5.341, 5.662], [-5.032, 6.227, 5.675], [-6.29, 1.775, 5.666], [-3.784, 1.778, 5.663], [-6.292, 5.344, 5.681], [-2.525, 2.664, 5.687], [-1.26, 4.426, 6.912], [-7.55, 3.583, 6.91], [-6.288, 4.432, 6.941], [-5.036, 3.569, 6.942], [-2.527, 3.584, 6.942], [-3.778, 4.449, 6.938], [-7.546, 0.021, 6.933], [-2.528, 0.021, 6.94], [-3.779, 0.896, 6.938], [-6.286, 0.873, 6.941], [-1.266, 0.869, 6.933], [-5.034, 0.001, 6.941], [-1.261, 5.416, 8.007], [0.002, 2.595, 8.008], [-1.241, 1.845, 8.066], [-0.017, 6.167, 8.07], [-3.804, 1.805, 8.169], [-3.764, 5.37, 8.181], [-5.008, 6.207, 8.171], [-5.045, 2.643, 8.183], [-2.514, 6.213, 8.161], [-6.296, 1.799, 8.165], [-2.485, 2.658, 8.242], [-6.327, 5.353, 8.243], [-2.222, 3.266, 9.815], [-6.598, 4.751, 9.82], [-4.413, 4.019, 9.912], [-6.092, 6.981, 10.028], [-2.733, 1.04, 10.032], [-1.313, 5.439, 10.144], [-7.511, 2.581, 10.146], [-0.637, 0.453, 10.182], [-2.197, 3.297, 12.366], [-6.63, 4.725, 12.364], [-4.413, 4.011, 12.298], [-5.913, 6.877, 12.301], [-2.913, 1.145, 12.298], [-5.151, 1.879, 12.457], [-3.674, 6.143, 12.456], [-1.406, 5.409, 12.365], [-7.42, 2.616, 12.369], [-0.637, 0.448, 12.426], [-3.659, 6.148, 14.654], [-2.154, 3.297, 14.656], [-0.637, 0.453, 14.684], [-6.671, 4.727, 14.658], [-5.169, 1.876, 14.653], [-7.442, 2.596, 14.68], [-5.934, 6.857, 14.689], [-4.415, 4.012, 14.697], [-2.892, 1.168, 14.687], [-1.383, 5.427, 14.688], [-4.419, 4.009, 17.01], [-2.903, 1.165, 16.994], [-1.387, 5.44, 17.016], [-7.436, 2.592, 17.019], [-5.922, 6.859, 17.014], [-0.643, 0.444, 16.968], [-6.678, 4.725, 16.966], [-5.16, 1.883, 16.969], [-3.652, 6.131, 16.971], [-2.155, 3.32, 16.961]]}}], "run_times": ["structure search with the learned potential PET-MAD, 2 runs (110 to 223 atoms): 661 to 1,229 s each on 16 vCPUs (AMD EPYC).", "r²SCAN relaxation in our DFT code (223 atoms): 1,286 s on 16 vCPUs (AMD EPYC).", "r²SCAN single point in our DFT code (223 atoms): 843 s on 16 vCPUs (AMD EPYC)."]}